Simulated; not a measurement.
{"formula": "BaSrGa4O8", "space_group": "Imm2", "property": "refractive index and optical absorption", "method": {"name": "r²SCAN by independent particles, moved to HSE06's gap, without excitons, local fields, phonons or spin–orbit coupling", "program": "dft", "known_error": "In our tests on 54 crystals with direct gaps over 1.2 eV, it missed the refractive index measured below the gap by 3% on average, while Abbe numbers were about a quarter too high, and absorption near the edge was often only half the measured."}, "notes": ["The remaining notes are on the crystal's structure and ground state.", "The gap in r²SCAN is typically 20 to 30% too narrow, by our tests."], "values": {"refractive_index_at_long_wavelengths": 1.76, "electronic_permittivity": 3.1, "refractive_index_at_589_nm": 1.79, "refractive_index_at_589_nm_by_polarisation": {"along a": 1.77, "along b": 1.8, "along c": 1.79}, "birefringence_at_long_wavelengths": 0.029, "birefringence_at_589_nm": 0.031, "abbe_number": 43, "onset_of_direct_absorption_at_1_per_μm_eV": 4.98, "onset_above_band_gap_eV": 0.04, "onset_of_direct_absorption_at_10_per_μm_eV": 5.51, "direct_absorption_at_589_nm_per_μm": 0, "efficiency_of_an_ideal_solar_cell_0.5_μm_thick_by_direct_absorption_percent": 0.0}, "structure": {"cell": {"a": 8.446, "b": 9.281, "c": 5.239}, "sites": [["Ba", "2a", 0, 0, 0], ["Sr", "2b", 0, 0.5, 0.4354], ["Ga", "8e", 0.2068, 0.3324, 0.9613], ["O", "4c", 0.2026, 0, 0.5822], ["O", "4d", 0, 0.3223, 0.0701], ["O", "8e", 0.2131, 0.3319, 0.6098]], "relaxed_in": "r²SCAN", "starting_structure": "a calculated one, made by putting other elements into a structure from the Materials Project or the Crystallography Open Database and relaxing it with the learned potential PET-OMat"}, "ground_state": {"method": "r²SCAN", "program": "dft", "energy_above_hull_meV_per_atom": 0, "magnetic_order": "none"}, "notes_on_the_results": {"notes": ["Every transition is moved up by 1.08 eV, which makes the least direct gap 4.94 eV, as in HSE06. That is also its band gap.", "The transition across r²SCAN's least direct gap, at Γ, is allowed: its Kane energy 2|p|²/m is 2.10 eV, as a mean over polarisations (6.3 along a, 0.00 along b and 0.00 along c). Another strong transition lies only 0.06 eV higher, and isn't counted.", "The polarisations' onsets lie close together: their spread, from where one reaches 1 per μm to where all do, is 0.05 eV.", "Up to 12 eV, the mean ε₂, smoothed, has a peak of 2.9 at 8.4 eV.", "The onsets share the error of HSE06's gap. In our tests on crystals other than halides to which it gave 4 to 6 eV, HSE06 missed 14 measured band gaps by 0.4 eV on average, nearly always too narrow, and 28 edges of absorption by as much, either way."]}, "run_times": {"this_property": ["HSE06 single point with band energies (14 atoms, 32 k-points, bands at 1 k-point): 24 s on 16 vCPUs (AMD EPYC).", "r²SCAN single point with independent-particle optics, 2 runs (14 atoms, 96 k-points): 24 s (1 k-point for the optics, 36 empty bands) and 4.3 min (54 empty bands) on 4 vCPUs (AMD EPYC).", "Together these used 25 vCPU-minutes."]}}